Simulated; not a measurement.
{"formula": "RhPt5Sn2", "space_group": "Pbam", "property": "Mössbauer parameters", "of": {"nucleus": "119Sn"}, "method": {"name": "r²SCAN", "program": "dft", "known_error": "In our tests its isomer shifts missed 27 measured ones by 0.12 mm/s on average, and its splittings were typically a quarter off, and too large for tin(II)."}, "notes": ["The parameters are for atoms at rest. Velocities are for the γ ray of 23.87 keV. The splitting has the sign of eQVzz, for the excited level's tabulated quadrupole moment Q of −132 mb (Stone, IAEA, INDC(NDS)-0833, 2021).", "The isomer shift is against CaSnO₃ or SnO₂, from the density at the nucleus by a straight line that is fitted to the measured shifts of 27 sites. How well it ranks similar crystals hasn't been tested.", "Spin–orbit coupling is left out, which can move the gradients at and beside Pt and Sn. In our tests it moved some heavy elements' by next to nothing, and Bi's in Bi₂Se₃ by over half."], "values": {"sites": {"Sn": {"isomer_shift_mm_per_s": 1.43, "quadrupole_splitting_mm_per_s": -0.13, "Vzz_1e21_V_per_m2": 1.54, "asymmetry": 0.45, "Vzz_axis": "at 89° to its shortest bond (to Rh)"}}}, "structure": {"cell": {"a": 5.678, "b": 11.357, "c": 3.986}, "sites": [["Rh", "2a", 0, 0, 0], ["Pt", "2c", 0, 0.5, 0], ["Pt", "4g", 0.0065, 0.2505, 0], ["Pt", "4h", 0.2469, 0.6256, 0.5], ["Sn", "4h", 0.2402, 0.8787, 0.5]], "relaxed_in": "r²SCAN", "starting_structure": "a calculated one from the Open Quantum Materials Database"}, "ground_state": {"method": "r²SCAN", "program": "dft", "energy_above_hull_meV_per_atom": 0, "magnetic_order": "none"}, "notes_on_the_results": {"notes": ["By Löwdin's projections, Sn's valence shell holds 1.44 s and 2.57 p electrons, of which the p orbital along the axis of Vzz holds 0.86 electrons, and the two across it 0.86 each on average. These counts move charge from anions to cations, so they compare only between sites with like neighbours, and to about 0.03 electron. In our tests an imbalance of under 0.2 electron followed the gradient poorly. In a few test crystals an s electron was worth about +3.6 mm/s of shift, and a p electron −0.4."]}, "run_times": {"this_property": ["r²SCAN single point with electric field gradients, 2 runs (16 atoms): 16 s (324 k-points) and 32 s (704 k-points) on 16 vCPUs (AMD EPYC).", "r²SCAN single point (16 atoms, 324 k-points): 21 s on 16 vCPUs (AMD EPYC).", "Together these used 18 vCPU-minutes."]}}